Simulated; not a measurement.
{"material": "amorphous InGaZnO₄", "defect": "interstitial Ru", "method": "These results are calculated by density functional theory, in the hybrid HSE06 unless a key names another functional. The film is modelled by 6 periodic cells, with no surface, which were chosen from 8 for a low energy and a wide gap. First the learned potential PET-MAD-S 1.6 quenched them from the melt at about 60 K/ps, with springs to keep hot anions from pairing. r²SCAN then aged each by keeping whichever of over 100 local disturbances lowered it, and r²SCAN+rVV10 relaxed it to zero stress. Plain r²SCAN then relaxed its atoms once more. Each site is a random hollow of a cell. The film only relaxes about the defect, and isn't melted or annealed with it, so an impurity that was there during growth may be bonded otherwise. The search can move the defect by a bond or more, and to another place at each charge. Our plane-wave PAW DFT code relaxed each charge at fixed volume and spin, first in r²SCAN (500 eV) from distorted starts and from the neighbouring charges' structures, and then in HSE06 (450 eV) from the best of those, at the k-point (¼, ¼, ¼), with Γ too for the band edges. Spin–orbit coupling and zero-point motion are left out. Charged cells have Kumagai and Oba's correction, and vertical levels that of Gake et al., both in our own code, with the film's dielectric constants from perturbation theory in r²SCAN, at Γ in one to three of its cells.", "known_error": "In our tests, mostly on vacancies, H and main-group guests in oxides and nitrides, a site's thermodynamic level in HSE06 moved by 0.05 eV in VASP at the same structures (root mean square), by 0.2 in a cell four times as large, and by 0.2 with 60% more starts, which moved a mean of six sites by 0.1. Most hardly moved, and a few by 1 eV or more. Those starts moved HSE06's vertical levels by 0.4 eV, and formation energies in both HSE06 and r²SCAN by 0.2, apart from two sites in Si₃N₄. Where we compared them, HSE06's gaps of such cells lay from about 1.5 eV under measured ones (SiO₂ and AlN) to about 1 over (Nb₂O₅), so whether a level near an edge is in a real film's gap isn't settled.", "check_against_measurements": "In HSE06, eleven vertical levels in amorphous oxides were 0.9 eV from measured absorption, photoemission and detrapping energies (root mean square), which misses our bar of 0.6, though an absorption also has the attraction that these leave out. The error in a change was 1.2 eV, against 2.1 for predicting none. HSE06's thermodynamic levels in two silicate glasses failed against redox potentials in melts: under 80% of pairs were in order, and changes were worse than predicting none. A melt compensates each charge and these cells don't, and the errors follow the defect's charge, by about 1 eV for each unit.", "definitions": "A level is the Fermi level at which two relaxed charges are equal in energy, whatever barrier lies between them. A vertical level keeps the atoms of its first charge, and has no attraction between electron and hole. Each method's edges are its own highest filled and lowest empty levels of the same cell with nothing added. They can be tail states, and they and the film's own traps can lie on the miscoordinated atoms that a fast quench leaves. U is the level at which a charge gains an electron less that at which it loses one. It is given only at sites where every carrier is on or beside the defect, and the spin on the Ru changes in both steps with no bond between anions made or broken, so its mean needn't be the difference of the mean levels. A carrier counts as spread if under about half of it lies in a sphere of 15 atoms' volume. So small a cell can't hold a shallow, hydrogen-like state. A state with no unpaired electron is spin-restricted. Each method has its own state of each charge, which is the lowest that it found, except that one with a spread carrier has to be 0.7 eV lower to count, and one with a carrier trapped elsewhere 0.5 eV. Charges that weren't tried can be lower, as the film itself can trap further carriers. A bond is any contact within 0.45 Å of the covalent radii's sum that no third atom bridges at over 80°. Formation energies have the Fermi level at the method's own valence edge, and exchange atoms with hcp Ru. They leave out what the glass itself gained, where undoing the defect shows a gain. If the Ru held all the change, its formal valence would be the charge. An atom's spin or share is that in its Voronoi cell.", "charges_tried": ["+3", "+2", "+1", "0"], "charges_left_out_as_too_large_for_the_cell": ["+6", "+5", "+4"], "site": "1 of 6", "place_angstrom": [7.73, 0.3, 1.67], "the_host_cells_atoms_by_number_of_bonds_in_r2scan": {"Ga": {"4": 6, "5": 8, "6": 1}, "In": {"5": 6, "6": 9}, "O": {"2": 1, "3": 20, "4": 38, "5": 1}, "Zn": {"4": 11, "5": 3, "6": 1}}, "structure_before_relaxing_made_from_the_r2scan_host": {"lattice_angstrom": [[10.942, -0.154, -0.306], [-0.154, 10.827, 0.158], [-0.302, 0.157, 10.75]], "positions_angstrom": {"Ga1": [3.92, 10.62, 8.98], "Ga2": [4.67, 2.75, 1.48], "Ga3": [8.18, 0.43, 5.32], "Ga4": [5.01, 9.77, 6.33], "Ga5": [0.41, 10.18, 9.8], "Ga6": [4.98, 7.7, 8.51], "Ga7": [7.88, 6.59, 10.1], "Ga8": [2.89, 10.76, 1.01], "Ga9": [5.82, 5.01, 3.67], "Ga10": [0.45, 5.38, 10.34], "Ga11": [8.26, 3.6, 6.56], "Ga12": [8.92, 6.56, 2.73], "Ga13": [6.26, 7.88, 3.9], "Ga14": [7.44, 6.81, 6.64], "Ga15": [8.37, 9.06, 1.46], "In16": [-0.2, 1.94, 5.29], "In17": [5.55, 2.37, 5.08], "In18": [5.66, 10.84, 2.97], "In19": [5.35, 5.43, 0.11], "In20": [1.69, 7.91, 7.05], "In21": [1.86, 0.28, 6.72], "In22": [2.35, 1.67, 3.27], "In23": [3.07, 6.03, 2.58], "In24": [0.12, 4.09, 2.6], "In25": [2.75, 7.51, -0.29], "In26": [2.45, 4.02, 5.53], "In27": [0.57, 8.9, 2.4], "In28": [7.82, 9.44, 8.82], "In29": [8.68, 3.73, 10.2], "In30": [10.15, 1.23, 0.97], "O31": [9.84, 9.07, 9.24], "O32": [10.08, 5.34, 3.38], "O33": [4.79, 6.64, 4.02], "O34": [7.09, 9.92, 10.76], "O35": [3.82, 6.34, 9.24], "O36": [3.52, 3.52, 7.54], "O37": [9.29, 3.31, 8.1], "O38": [1.39, 9.42, 11.23], "O39": [9.79, 8.13, 3.26], "O40": [4.58, 4.26, 5.17], "O41": [9.6, 5.67, 9.81], "O42": [1.33, 4.12, 9.21], "O43": [6.87, 3.57, 4.03], "O44": [8.33, 0.29, 7.45], "O45": [0.33, 1.56, 7.42], "O46": [2.93, 1.9, 1.26], "O47": [1.66, 6.07, 0.93], "O48": [4.3, 7.04, 1.15], "O49": [4.81, 9.42, 4.46], "O50": [6.53, 3.07, 7.01], "O51": [3.78, 11.0, 7.17], "O52": [2.11, 4.25, 3.4], "O53": [8.77, 2.26, 5.42], "O54": [2.21, -0.34, 2.62], "O55": [9.93, 10.03, 1.48], "O56": [2.04, 1.89, 5.3], "O57": [8.43, 5.36, 6.09], "O58": [6.29, 0.52, 5.81], "O59": [7.02, 4.96, 10.36], "O60": [2.82, 0.84, 9.75], "O61": [5.72, 6.28, 7.21], "O62": [6.14, 7.41, 10.08], "O63": [4.22, 3.69, 10.53], "O64": [6.76, 8.94, 2.45], "O65": [2.45, 5.96, 6.43], "O66": [1.06, 6.87, 9.0], "O67": [7.18, 8.17, 5.47], "O68": [4.83, 4.52, 2.15], "O69": [5.95, 9.24, 7.88], "O70": [6.26, 1.79, 1.43], "O71": [7.18, 6.3, 3.23], "O72": [4.48, 1.68, 3.42], "O73": [1.47, 9.47, 5.53], "O74": [0.13, 1.08, 10.25], "O75": [8.47, 7.42, 11.72], "O76": [7.66, 0.65, 3.5], "O77": [-0.36, 7.47, 6.56], "O78": [9.75, 10.63, 5.23], "O79": [3.97, 8.96, 9.68], "O80": [1.44, 9.65, 8.36], "O81": [11.18, 1.84, 2.84], "O82": [5.44, 1.08, 9.13], "O83": [4.58, 10.18, 1.33], "O84": [0.31, 4.06, 5.92], "O85": [2.0, 7.68, 3.3], "O86": [8.15, 7.33, 8.29], "O87": [9.11, 3.06, 1.6], "O88": [3.84, 8.24, 6.88], "O89": [8.72, 1.49, -0.64], "O90": [0.32, 3.55, 0.58], "Zn91": [0.23, 3.51, 7.78], "Zn92": [1.79, 2.4, -0.31], "Zn93": [9.68, 1.3, 8.42], "Zn94": [5.19, 4.44, 7.19], "Zn95": [7.72, 2.47, 2.73], "Zn96": [6.65, 0.99, 10.67], "Zn97": [2.66, 5.19, 8.29], "Zn98": [6.65, 1.21, 7.69], "Zn99": [10.31, 8.85, 5.02], "Zn100": [5.57, 8.6, 0.63], "Zn101": [10.29, 5.62, 5.32], "Zn102": [4.0, 2.49, 9.1], "Zn103": [2.89, 9.17, 4.14], "Zn104": [4.2, 6.64, 5.83], "Zn105": [10.15, 7.34, 8.29], "Ru106": [7.73, 0.3, 1.67]}}, "gap_in_hse06_ev": 2.77, "gap_in_r2scan_ev": 1.57, "levels": [{"charges": "+3/+2", "above_valence_edge_in_hse06_ev": 1.7, "below_conduction_edge_in_hse06_ev": 1.07, "above_valence_edge_in_r2scan_ev": 0.76}, {"charges": "+2/+1", "above_valence_edge_in_hse06_ev": 3.19, "below_conduction_edge_in_hse06_ev": -0.42, "above_valence_edge_in_r2scan_ev": 2.24, "notes_on_hse06": ["Here it lies above the conduction edge, so charge +1 is at best metastable."]}, {"charges": "+1/0", "above_valence_edge_in_hse06_ev": 2.61, "below_conduction_edge_in_hse06_ev": 0.16, "above_valence_edge_in_r2scan_ev": 1.69, "notes_on_hse06": ["Here neither charge is the lowest anywhere in the gap."]}, {"charges": "+2/0", "above_valence_edge_in_hse06_ev": 2.9, "below_conduction_edge_in_hse06_ev": -0.13, "above_valence_edge_in_r2scan_ev": 1.97, "notes_on_hse06": ["Here it lies above the conduction edge, so charge 0 is at best metastable."]}], "vertical_levels": [{"from_charge": "+2", "to_charge": "+3", "above_valence_edge_in_hse06_ev": 0.59, "below_conduction_edge_in_hse06_ev": 2.18}, {"from_charge": "+1", "to_charge": "+2", "above_valence_edge_in_hse06_ev": 1.46, "below_conduction_edge_in_hse06_ev": 1.31}, {"from_charge": "0", "to_charge": "+1", "above_valence_edge_in_hse06_ev": 2.6, "below_conduction_edge_in_hse06_ev": 0.17}], "u_by_charge_in_hse06_ev": {"+2": 1.49, "+1": -0.58}, "states_in_hse06": [{"charge": "+3", "unpaired_electrons": 3, "carriers": "on or beside the defect", "lowest_of_the_charges_tried_at_fermi_levels": "below 1.70 eV", "formation_energy_in_r2scan_ev": -1.7, "correction_included_in_hse06_ev": 2.0, "bonds_of_the_added_Ru": "O at 1.91, O at 1.95, O at 2.00, O at 2.07, O at 2.56 Å", "atoms_with_most_spin": [{"atom": "Ru106", "spin": 2.36}, {"atom": "O76", "spin": 0.17, "from_the_added_atom_angstrom": 1.9, "bonds": "Ru at 1.95, Zn at 2.13, Ga at 2.20, In at 2.23 Å"}, {"atom": "O39", "spin": 0.15, "from_the_added_atom_angstrom": 1.9, "bonds": "Ru at 1.91, Zn at 1.93, In at 2.07 Å"}], "other_minima": [{"uncorrected_energy_over_this_in_hse06_ev": 0.93, "unpaired_electrons": 5}], "unpaired_electrons_tried_in_either_method": [1, 3, 5], "starts": {"HSE06": 2, "r²SCAN": 26}, "largest_force_ev_per_angstrom": 0.018, "relaxed_positions_of_atoms_that_moved_over_0.15_angstrom": {"Ga3": [8.16, 0.59, 5.6], "Ga7": [7.82, 6.52, 9.92], "Ga12": [8.71, 5.78, 2.33], "Ga13": [6.4, 7.82, 3.83], "Ga15": [8.24, 8.79, 1.1], "In16": [-0.18, 2.13, 5.28], "In24": [0.27, 4.33, 2.52], "In27": [0.7, 8.77, 2.34], "In30": [10.34, 1.17, 0.94], "O32": [10.28, 5.68, 3.28], "O34": [6.98, 9.88, 10.61], "O39": [10.12, 8.61, 3.44], "O47": [1.56, 5.94, 1.05], "O55": [9.72, 9.92, 1.39], "O59": [6.95, 4.9, 10.07], "O64": [6.99, 9.03, 2.52], "O75": [8.44, 7.2, 11.64], "O76": [7.86, 0.73, 3.42], "O77": [-0.25, 7.43, 6.68], "O81": [11.05, 1.97, 2.8], "O87": [8.87, 4.01, 1.69], "O89": [8.72, 1.6, -0.24], "O90": [0.18, 3.42, 0.62], "Zn95": [7.72, 2.67, 2.57], "Zn99": [10.58, 8.85, 5.31], "Zn100": [5.46, 8.61, 0.52], "Ru106": [9.26, -0.61, 3.19]}}, {"charge": "+2", "unpaired_electrons": 2, "carriers": "on or beside the defect", "lowest_of_the_charges_tried_at_fermi_levels": "above 1.70 eV", "formation_energy_in_r2scan_ev": -0.94, "correction_included_in_hse06_ev": 1.1, "bonds_of_the_added_Ru": "O at 1.90, O at 2.01, O at 2.04, O at 2.06 Å", "atoms_with_most_spin": [{"atom": "Ru106", "spin": 1.69}, {"atom": "O39", "spin": 0.13, "from_the_added_atom_angstrom": 1.9, "bonds": "Ru at 1.90, Zn at 1.92, In at 2.06 Å"}, {"atom": "O76", "spin": 0.13, "from_the_added_atom_angstrom": 2.0, "bonds": "Ru at 2.01, Zn at 2.12, Ga at 2.12, In at 2.21 Å"}], "other_minima": [{"uncorrected_energy_over_this_in_hse06_ev": 0.28, "unpaired_electrons": 0}, {"uncorrected_energy_over_this_in_hse06_ev": 0.92, "unpaired_electrons": 4}], "unpaired_electrons_tried_in_either_method": [0, 2, 4], "starts": {"HSE06": 4, "r²SCAN": 26}, "largest_force_ev_per_angstrom": 0.03, "relaxed_positions_of_atoms_that_moved_over_0.15_angstrom": {"Ga3": [8.17, 0.56, 5.51], "Ga7": [7.82, 6.53, 9.94], "Ga12": [8.68, 5.74, 2.35], "Ga13": [6.34, 7.77, 3.83], "Ga15": [8.21, 8.78, 1.25], "In16": [-0.17, 2.1, 5.28], "In24": [0.27, 4.33, 2.55], "In27": [0.71, 8.72, 2.27], "In30": [10.31, 1.12, 1.0], "O32": [10.25, 5.68, 3.29], "O39": [10.17, 8.63, 3.4], "O47": [1.54, 6.01, 1.04], "O55": [9.82, 9.77, 1.27], "O59": [6.95, 4.89, 10.07], "O64": [6.66, 8.85, 2.37], "O71": [7.15, 6.14, 3.21], "O73": [1.58, 9.55, 5.62], "O75": [8.38, 7.17, 11.69], "O76": [7.85, 0.65, 3.41], "O81": [11.12, 2.07, 2.83], "O87": [8.84, 3.97, 1.71], "O89": [8.75, 1.58, -0.28], "O90": [0.17, 3.48, 0.62], "Zn95": [7.73, 2.61, 2.61], "Zn99": [10.58, 8.9, 5.26], "Ru106": [9.42, -0.53, 3.03]}}, {"charge": "+1", "unpaired_electrons": 3, "carriers": "on or beside the defect", "formation_energy_in_r2scan_ev": 1.3, "correction_included_in_hse06_ev": 0.42, "bonds_of_the_added_Ru": "O at 2.01, O at 2.10, O at 2.13, O at 2.28, Ga at 2.51, In at 2.61 Å", "atoms_with_most_spin": [{"atom": "Ru106", "spin": 2.44}, {"atom": "O76", "spin": 0.18, "from_the_added_atom_angstrom": 2.0, "bonds": "Ga at 2.00, Ru at 2.01, In at 2.15, Zn at 2.21 Å"}, {"atom": "O39", "spin": 0.18, "from_the_added_atom_angstrom": 2.1, "bonds": "Zn at 1.92, In at 2.10, Ru at 2.13 Å"}, {"atom": "O78", "spin": 0.11, "from_the_added_atom_angstrom": 2.3, "bonds": "Ga at 1.87, Zn at 1.98, In at 2.23, Ru at 2.28 Å"}], "unpaired_electrons_tried_in_either_method": [1, 3, 5], "starts": {"HSE06": 1, "r²SCAN": 18}, "largest_force_ev_per_angstrom": 0.025, "relaxed_positions_of_atoms_that_moved_over_0.15_angstrom": {"Ga3": [8.2, 0.53, 5.49], "Ga7": [7.8, 6.54, 9.93], "Ga12": [8.68, 5.7, 2.31], "Ga13": [6.39, 7.72, 3.81], "Ga15": [8.3, 8.78, 1.31], "In16": [-0.17, 2.11, 5.27], "In24": [0.36, 4.35, 2.5], "In27": [0.61, 8.73, 2.35], "O32": [10.25, 5.61, 3.26], "O39": [9.89, 8.54, 3.32], "O47": [1.52, 5.93, 1.05], "O52": [2.24, 4.34, 3.45], "O55": [10.0, 9.75, 1.15], "O59": [6.92, 4.91, 10.0], "O64": [6.65, 8.81, 2.36], "O71": [7.17, 6.1, 3.22], "O75": [8.36, 7.15, 11.68], "O78": [9.73, 10.74, 5.11], "O81": [11.2, 2.15, 2.87], "O87": [8.78, 3.95, 1.64], "O90": [0.14, 3.43, 0.6], "Zn95": [7.74, 2.55, 2.59], "Zn99": [10.46, 8.9, 5.12], "Ru106": [9.31, -0.33, 2.76]}}, {"charge": "0", "unpaired_electrons": 0, "carriers": "on or beside the defect", "formation_energy_in_r2scan_ev": 2.99, "bonds_of_the_added_Ru": "O at 1.93, O at 2.15, O at 2.16, O at 2.19, Ga at 2.42, In at 2.54 Å", "other_minima": [{"uncorrected_energy_over_this_in_hse06_ev": 0.3, "unpaired_electrons": 4, "carriers": "some away from the defect"}, {"uncorrected_energy_over_this_in_hse06_ev": 0.31, "unpaired_electrons": 0}, {"uncorrected_energy_over_this_in_hse06_ev": 0.42, "unpaired_electrons": 2}], "unpaired_electrons_tried_in_either_method": [0, 2, 4], "starts": {"HSE06": 4, "r²SCAN": 19}, "largest_force_ev_per_angstrom": 0.02, "relaxed_positions_of_atoms_that_moved_over_0.15_angstrom": {"Ga7": [7.81, 6.54, 9.96], "Ga12": [8.65, 5.71, 2.35], "Ga13": [6.31, 7.73, 3.84], "Ga15": [8.22, 8.82, 1.38], "In21": [1.96, 0.38, 6.79], "In24": [0.2, 4.23, 2.64], "In27": [0.73, 8.62, 2.24], "In30": [10.09, 0.88, 0.93], "O31": [9.87, 9.11, 9.03], "O32": [10.22, 5.64, 3.3], "O39": [10.24, 8.54, 3.42], "O47": [1.56, 6.18, 0.99], "O55": [10.01, 9.49, 1.11], "O59": [6.97, 4.89, 10.08], "O64": [6.54, 8.77, 2.36], "O71": [7.15, 6.1, 3.29], "O73": [1.59, 9.56, 5.64], "O75": [8.27, 7.15, 11.73], "O78": [9.63, 10.64, 5.11], "O81": [11.19, 2.08, 2.95], "O85": [2.17, 7.67, 3.34], "O87": [8.82, 3.93, 1.73], "O90": [0.19, 3.64, 0.64], "Zn92": [1.67, 2.44, -0.21], "Zn99": [10.58, 8.93, 5.24], "Ru106": [9.48, -0.63, 2.88]}}]}